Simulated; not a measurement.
{"formula": "MgCdTe2", "space_group": "P3m1", "property": "second-order optical susceptibility", "method": {"name": "r²SCAN perturbation theory to third order, for the electrons at low frequency with the ions held, on the structure from r²SCAN+rVV10", "program": "The DFT code, with our own scripts for the figures over directions", "known_error": "In our tests on 17 crystals with gaps over 1.5 eV in r²SCAN, a main entry was typically 15% from the one measured with infrared light and at worst 3 times it, in NaNO₂, and small entries were far rougher."}, "notes": ["The response has local fields but no excitons, and keeps r²SCAN's own gap, which is about 1.9 eV on its k-mesh, though a mesh can miss the band edges.", "d is half of χ⁽²⁾, in Voigt's notation with x along a and z along c. Symmetry, and Kleinman's at low frequency, gives the entries that aren't listed, and all change sign in the inverted crystal.", "A powder's d is Kurtz and Perry's root mean square over orientations, which ignores phase matching. The largest d is a size, without its sign.", "The values leave out spin–orbit coupling.", "The remaining notes are on the crystal's structure and ground state.", "The gap in r²SCAN+rVV10 is typically 20 to 30% too narrow, by our tests.", "With spin–orbit coupling a gap in r²SCAN+rVV10 is usually too narrow, so it needn't be nearer the real one than the gap without."], "values": {"powder_d_pm_per_V": 17.3, "largest_d_with_pump_and_harmonic_polarised_alike_pm_per_V": 27.0, "light_polarised_for_that_d": "along c", "d_pm_per_V": {"d33": -27.0, "d22": -14.8, "d31": 12.2}, "refractive_indices_for_light_polarised": {"across c": 2.454, "along c": 2.451}, "miller_ratio_pm_per_V": 0.137}, "structure": {"cell": {"a": 4.584, "c": 7.483}, "sites": [["Mg", "1a", 0, 0, 0], ["Cd", "1b", "1/3", "2/3", 0.4951], ["Te", "1a", 0, 0, 0.6266], ["Te", "1b", "1/3", "2/3", 0.1175]], "relaxed_in": "r²SCAN+rVV10", "starting_structure": "a calculated one from the Alexandria database"}, "ground_state": {"method": "r²SCAN+rVV10", "program": "dft", "energy_above_hull_meV_per_atom": 4, "magnetic_order": "none"}, "notes_on_the_results": {"notes": ["Miller's ratio is the powder's d over the cube of the mean linear susceptibility. The run bounds its own numerical error at 0.01 pm/V in an entry of d."]}, "run_times": {"this_property": ["r²SCAN DFPT Raman tensors and χ⁽²⁾ with their ground state (4 atoms, 75 k-points, 486-point k-mesh for the density and further k-points of its own for the field's response): 2.7 min on 16 vCPUs (AMD EPYC)."]}}